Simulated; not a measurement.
{"formula": "C12H13ClO4", "space_group": "P-1", "property": "band gap", "method": {"name": "HSE06, without phonons or spin–orbit coupling, but for the values that name the coupling", "program": "dft", "known_error": ""}, "notes": ["Coordinates of k are in the reciprocal axes of the conventional cell."], "structure": {"cell": {"a": 7.96, "b": 8.007, "c": 9.611, "alpha": 88.26, "beta": 83.85, "gamma": 67.91}, "sites": [["C", "2i", 0.0157, 0.3464, 0.3403], ["C", "2i", 0.0181, 0.7983, 0.5823], ["C", "2i", 0.0649, 0.6641, 0.2482], ["C", "2i", 0.0958, 0.3612, 0.7761], ["C", "2i", 0.1142, 0.522, 0.7348], ["C", "2i", 0.1757, 0.3769, 0.3612], ["C", "2i", 0.2019, 0.5322, 0.3143], ["C", "2i", 0.2423, 0.2211, 0.8425], ["C", "2i", 0.2424, 0.8472, 0.216], ["C", "2i", 0.2418, 0.6837, 0.8617], ["C", "2i", 0.3441, 0.0605, 0.7875], ["C", "2i", 0.4532, 0.2781, 0.4671], ["H", "2i", 0.0861, 0.1282, 0.4872], ["H", "2i", 0.1628, 0.6659, 0.9569], ["H", "2i", 0.1743, 0.8153, 0.8162], ["H", "2i", 0.2255, 0.9751, 0.1653], ["H", "2i", 0.2581, 0.856, 0.3267], ["H", "2i", 0.3246, 0.5527, 0.3314], ["H", "2i", 0.3179, 0.0262, 0.6859], ["H", "2i", 0.3617, 0.74, 0.1644], ["H", "2i", 0.3776, 0.6691, 0.8853], ["H", "2i", 0.4098, 0.3951, 0.5371], ["H", "2i", 0.4491, 0.9616, 0.842], ["H", "2i", 0.4683, 0.8426, 0.4786], ["H", "2i", 0.4629, 0.704, 0.6247], ["O", "2i", 0.0786, 0.8179, 0.2005], ["O", "2i", 0.1517, 0.8391, 0.5848], ["O", "2i", 0.2697, 0.5409, 0.7636], ["O", "2i", 0.2989, 0.2464, 0.4291], ["Cl", "2i", 0.2779, 0.278, 0.0099]], "relaxed_in": "r²SCAN+rVV10", "starting_structure": "a measured one from the Crystallography Open Database"}, "values": {"band_gap_eV": 3.87, "gap_type": "direct", "valence_top_at": "zone-boundary point k = (0, 0.5, −0.5)", "conduction_bottom_at": "zone-boundary point k = (0, 0.5, −0.5)", "least_direct_gap_eV": 3.87, "band_gap_with_spin_orbit_eV": 3.87}, "ground_state": {"method": "r²SCAN+rVV10", "program": "dft", "energy_above_hull_meV_per_atom": 295, "band_gap_eV": 3.02, "magnetic_order": "none"}, "notes_on_the_results": {"notes": ["Spin–orbit coupling doesn't change the gap in r²SCAN on this structure, and so is taken not to change HSE06's.", "The remaining notes are on the crystal's structure and ground state.", "Its volume ends 6% smaller than in the measured structure from which it began. The calculation leaves out thermal and zero-point expansion."]}, "run_times": {"this_property": ["HSE06 single point with band energies (60 atoms, 12 k-points, bands at 8 k-points): 26 s on 16 vCPUs (AMD EPYC).", "r²SCAN single point, 2 runs (60 atoms): 16 s (3×3×3 k-mesh) and 23 s (80 k-points) on 16 vCPUs (Intel Xeon).", "r²SCAN single point with band energies, 2 runs (60 atoms, 3×3×3 k-mesh): 13 s (bands at 45 k-points) and 30 s (bands at 107 k-points) on 16 vCPUs.", "r²SCAN+SOC single point with band energies (60 atoms, 3×3×3 k-mesh, with a search for the band edges over many further k-points): 42 s on 16 vCPUs (AMD EPYC).", "Together these used 40 vCPU-minutes.", "Of these, the runs added for a study of the band edges with spin–orbit coupling (methods run: r²SCAN, r²SCAN+SOC) used 33 vCPU-minutes.", "A calculation may also rest on runs that weren't added for it."]}}